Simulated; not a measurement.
{"material": "amorphous Al₇₅W₂₅", "nominal_atomic_percent": {"Al": 75, "W": 25}, "how_its_cells_were_made": "The learned potential PET-MAD-S 1.6 cooled 6 melts of about 100 atoms (starting temperature 2400 to 2700 K) at 28 to 91 K/ps, with its pressure corrected to DFT's, to 45% of their starting temperature, and then to 300 K in a few ps. VASP, in r²SCAN at one k-point, without spin, then relaxed each glass's atoms and volume at 0 K. So fast a quench leaves more disorder than a real glass has, and the composition may really crystallise or unmix.", "cell": "Number 5 of 5. One cell's values scatter about the glass's.", "atoms_in_the_cell": {"Al": 76, "W": 25}, "structure": {"method": "A learned potential's quench, relaxed in r²SCAN by VASP.", "cubic_cell_side_angstrom": 11.728, "positions_angstrom": {"Al": [[4.03, 2.93, 8.4], [10.35, 10.67, 6.53], [10.26, 0.93, 11.6], [9.08, 10.46, 3.22], [7.44, 0.46, 0.48], [3.79, 1.05, 6.59], [2.43, 9.4, 5.04], [10.88, 6.64, 1.83], [0.6, 10.87, 8.46], [7.52, 9.31, 8.13], [5.51, 7.16, 8.42], [5.85, 2.38, 10.66], [1.63, 1.65, 8.55], [0.05, 0.17, 1.8], [8.74, 2.95, 6.36], [4.58, 11.02, 2.29], [7.22, 4.84, 5.17], [1.75, 4.13, 9.68], [2.44, 10.05, 10.26], [6.93, 11.32, 9.84], [5.39, 8.84, 6.38], [6.7, 2.21, 8.07], [3.34, 6.3, 0.85], [2.17, 7.98, 2.73], [4.02, 0.44, 9.2], [4.42, 3.64, 5.64], [0.52, 5.17, 0.18], [5.03, 1.98, 1.46], [9.81, 3.51, 0.11], [9.24, 10.24, 0.54], [10.92, 5.83, 9.49], [7.58, 7.12, 6.66], [1.79, 3.07, 3.64], [9.82, 11.36, 9.41], [4.06, 8.83, 0.23], [2.55, 1.32, 1.59], [3.01, 7.76, 7.02], [9.08, 6.01, 11.56], [6.01, 3.33, 3.37], [0.26, 7.13, 4.62], [4.45, 8.16, 4.05], [6.38, 4.8, 7.77], [10.88, 2.41, 9.53], [2.01, 10.26, 1.11], [9.05, 4.07, 8.67], [10.01, 5.86, 6.7], [3.16, 7.23, 9.8], [11.71, 10.17, 4.24], [11.01, 1.53, 6.88], [0.89, 6.38, 7.37], [6.15, 6.98, 11.0], [8.1, 8.58, 10.67], [7.48, 2.88, 1.2], [4.5, 11.47, 11.52], [10.12, 8.3, 8.24], [9.05, 0.84, 4.86], [6.49, 9.67, 3.23], [5.77, 11.18, 7.39], [11.32, 4.03, 5.01], [11.3, 9.23, 1.85], [11.15, 3.62, 2.41], [5.75, 7.38, 1.81], [4.21, 5.57, 3.26], [2.18, 11.5, 3.53], [9.67, 8.37, 5.19], [4.33, 4.77, 10.19], [8.59, 8.0, 1.79], [7.31, 4.48, 10.58], [7.13, 7.32, 4.18], [1.21, 0.88, 11.05], [2.96, 3.86, 1.39], [2.33, 5.34, 5.19], [9.51, 1.28, 2.31], [6.45, 1.25, 5.47], [0.74, 8.34, 9.28], [7.67, 5.33, 2.12]], "W": [[0.46, 8.86, 6.65], [4.91, 9.61, 9.45], [1.37, 0.06, 6.0], [4.07, 1.56, 3.98], [11.55, 1.23, 4.2], [1.83, 2.79, 6.26], [6.96, 0.62, 3.01], [8.28, 0.23, 7.45], [1.29, 5.54, 2.73], [3.2, 10.3, 7.57], [0.05, 4.0, 7.68], [5.07, 6.23, 5.88], [8.32, 1.91, 10.17], [3.41, 5.32, 7.68], [6.51, 9.74, 0.57], [10.65, 7.97, 11.2], [4.64, 10.9, 4.91], [1.41, 7.81, 0.15], [9.53, 5.86, 3.95], [8.76, 3.38, 3.69], [5.42, 4.75, 0.81], [11.65, 10.36, 11.1], [3.37, 2.28, 10.98], [8.28, 6.61, 9.09], [7.64, 10.3, 5.55]]}}, "density": {"method": "The volume that VASP's r²SCAN gave after the learned potential's quench.", "known_error": "Against 31 measured amorphous metals it was 3% high on average, and its root-mean-square error in a change was 9%.", "g_per_cm3": 6.84}, "resistivity": {"method": "Calculated by the Kubo–Greenwood formula, in r²SCAN without spin, by our plane-wave PAW DFT code, at 500 eV on a shifted 3×3×3 mesh. The formula's delta function is broadened to a half-width of 0.1 eV at 1/e of its height. The conductivity is averaged over the axes. The structure is VASP's relaxed one, with no thermal motion, so the temperature enters only by the Fermi function. Spin–orbit coupling, localisation beyond the cell, and a real sample's impurities, voids and surfaces are left out.", "known_error": "It narrowly missed our bar on 93 measured amorphous metals with under 40% of Mn, Fe and Co. It was about 10% low on average, and the root-mean-square error of the logarithm was 26% (32% among films), against 53% for one constant. By a split made afterwards, the 71 that are based on transition metals give 21% against 28%, with 83% of clearly different pairs in the right order, where our bar is 85%. All ten that measure over 300 µΩ cm came out at 0.4 to 0.7 of that. Only one of the 93 held nitrogen, and none was a boride or phosphide of an early transition metal.", "cautions": ["Some of these results are doubtful; see the notes after them."], "at_300_k_microohm_cm": 440.0, "at_other_broadenings_microohm_cm": {"0.05 eV": 515.0, "0.2 eV": 369.0, "0.4 eV": 295.0}, "notes_on_the_results": {"cautions": ["In this cell, the program found no broadening at which the conductivity is level at 300 K.", "The ten checked alloys that were calculated at over 200 µΩ cm came out at 0.5 to 1.4 of their measured values, and mostly too low."]}}, "density_of_states": {"method": "Our sums over the same levels, in r²SCAN without spin, by our plane-wave PAW DFT code, each broadened by exp(−x²/s²) with s = 0.15 eV, and counting both spins.", "known_error": "It wasn't checked against measurements. A measured Sommerfeld coefficient is larger than the bare one, by the electrons' coupling to vibrations and spins.", "at_the_fermi_level_per_ev_and_atom": 0.3}, "run_times": ["r²SCAN ground state and Kubo–Greenwood sums in our DFT code (101 atoms): 102 s on 16 vCPUs (AMD EPYC)."]}